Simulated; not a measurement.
{"formula": "Ca2Pt3AuSn4", "space_group": "P-4m2", "property": "Bader charges", "method": {"name": "r²SCAN, with Bader's analysis of the density", "program": "our DFT code", "known_error": "In our tests on over 100 crystals, our DFT code's and VASP's mean charges of an element differed by 0.01 e in the median, and by about 0.3 e at most, in perchlorates, where our DFT code's match a calculation with all the electrons."}, "notes": ["Sites are numbered by element in the order of the structure's list, and are given only where an element's atoms differ by 0.05 e or more.", "A Bader charge is not an oxidation state: in a salt it's usually smaller, and in an alloy it also counts how the atoms share the space.", "Our own script averages the atoms' charges, and gives any maximum of the density on a bond between two like atoms of a non-metal or metalloid to those atoms.", "Electrons between the atoms, as in an electride, count as an atom's unless the density has a maximum there.", "The values leave out spin–orbit coupling."], "values": {"mean_charges_e": {"Ca": 1.47, "Pt": -1.38, "Au": -0.88, "Sn": 0.52}, "charges_of_unlike_sites_e": {"Pt1": -1.11, "Pt2": -1.51, "Sn1": 0.56, "Sn2": 0.55, "Sn3": 0.48}, "mean_basin_volumes_Å3": {"Ca": 15.2, "Pt": 28.3, "Au": 25.7, "Sn": 21.7}}, "structure": {"cell": {"a": 4.603, "c": 10.74}, "sites": [["Ca", "2g", 0, 0.5, 0.243], ["Pt", "1a", 0, 0, 0], ["Pt", "2g", 0, 0.5, 0.6267], ["Au", "1b", 0.5, 0.5, 0], ["Sn", "1c", 0.5, 0.5, 0.5], ["Sn", "1d", 0, 0, 0.5], ["Sn", "2g", 0, 0.5, 0.8686]], "relaxed_in": "r²SCAN", "starting_structure": "a calculated one from the Alexandria database"}, "ground_state": {"method": "r²SCAN", "program": "our DFT code", "energy_above_hull_meV_per_atom": 60, "magnetic_order": "none"}, "run_times": {"this_property": ["Our DFT code, r²SCAN single point with Bader charges (10 atoms, 384 k-points): 41 s on 4 vCPUs (AMD EPYC)."]}}